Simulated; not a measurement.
{"material": "amorphous SiO₂/largely crystalline HfO₂ with an oxide layer of Al, at 3.6×10¹⁴ cations/cm²", "family": "thinner and thicker dipole layers between amorphous silica and largely crystalline hafnia", "design": {"dopant": "Al", "codopant": null, "share": 50, "cations": 4}, "added_cations_1e14_per_cm2": {"Al": 3.63}, "method": "Learned potentials made this structure. NEP89 quenched the two films, and PET-MAD relaxed them, and then, with every mass set to 25 u, melted the middle of the stack at 5000 K, held it at 3200 K for 4.5 ps, cooled it to 1400 K in 9 ps and then to 100 K, and relaxed it. r²SCAN at 500 eV (PAW, Γ point, dipole correction) then relaxed it for up to 12 steps, towards 0.12 eV/Å. Atoms tagged 0 stayed where the potentials put them, and those tagged 2 moved as one body. The undoped stacks' and crystalline oxides' values were calculated beforehand in the DFT code, with the same PAW files. A threshold shift is the vacuum step of a blank, which is the same stack with a layer of HfO₂, less this stack's. The blank's layer has as many cations as this one. What HSE06 adds to the blank is taken from a blank with eight. No cell was tested for whether bonds still join the silica to the hafnia.", "check_against_measurements": "At this dose the method failed its check. With La, Al and Y, mean shifts from the blank were 0.165 V off, where predicting no shift gives 0.166, though the three came out in the measured order. From the stack with no layer, which wasn't the check's zero, they were 0.05 V off. The measured values were interpolated or scaled from other doses, and the other elements and quantities are unchecked at this one. Measured with Al alone, in other stacks: +40 mV for each 10¹⁴/cm² (Suarez-Segovia et al., IEEE Electron Device Letters), and +0.12 V for 0.56 nm of its oxide (Zheng et al., IEEE Transactions on Electron Devices, 2022).", "limits": "There is no silicon channel, gate metal or fixed charge, and the layer was put at the interface by hand. The potentials have no explicit long-range electrostatics. PET-MAD's energies favour large dipoles more than r²SCAN's do, so it probably exaggerates differences between layers. The slab's free faces can set its gap. The melt's height is fixed by an assumed volume for each oxide, which the added thickness mostly repeats.", "note": "This is one small glass. Its step scatters from glass to glass by 0.6 to 1.2 V, depending on the layer, so only the mean of many is a prediction. A state's shares are as the DFT code divides it among the atoms, and another division would give other shares.", "zero_of_the_shifts": "The blank only adds HfO₂ to HfO₂, which should shift nothing, yet its vacuum step lies 0.21 ± 0.05 V from that of the stack with no layer, for an unknown cause. So the zero of these shifts is unsure by about that much, and those from the blank were mostly more negative than the measured ones.", "threshold_shift_of_all_cells_V": {"mean": 0.254, "standard_error": 0.081, "cells": 128, "mean_from_the_stack_with_no_layer": 0.468}, "r2SCAN": {"vacuum_step_hafnia_less_silica_eV": -1.564, "slab_gap_eV": 4.096, "highest_filled_state_shares": {"O": 0.93, "Si": 0.0, "Hf": 0.06, "Al": 0.0}, "lowest_empty_state_shares": {"O": 0.39, "Si": 0.0, "Hf": 0.61, "Al": 0.0}, "threshold_shift_V": 0.564, "largest_force_left_eV_per_angstrom": 0.101, "dopants": {"Al": {"effective_coordination_number": 3.91, "oxygen_bond_angstrom": 1.772, "share_of_its_oxygens_on_Si": 0.79, "share_of_its_oxygens_on_Hf": 0.29}}, "Si_O_Si_bridges": 41, "oxygens_on_one_Si": 14, "O_O_bonds": 0}, "structure_from_the_learned_potentials": {"cell_angstrom": [10.5, 10.5, 28.0], "elements": "O O Si O O O O Si Si O O Si O O O Si O O Si Si Si O O Si O O O Si O O Si Si O O O O O Si Si O O O Si Si O O Si O O Si O O O O O O O O O Si O Si Si O O O O Si Si O O Si O Hf O Hf O Hf Hf O O Hf Hf O O O O Hf O O O O O O O Hf O Hf O Hf O Hf O O Hf O O Hf O O O Hf O Hf O O O O O Hf O O O Hf O O O O Hf Hf O Hf Hf Hf O O O Hf O O O O O Hf O Al O O O Al O Al O Al", "tags": "0111010001010011100100100000110011000100101011101110101000011010111101111122111211212222112221121111121221112222222211111211121212211212222112221111111111", "positions_angstrom": [[2.293, 9.936, 7.442], [7.815, 0.575, 10.329], [5.962, 6.715, 12.445], [2.808, 5.447, 11.231], [10.026, 10.475, 7.648], [10.109, 9.894, 15.182], [7.614, 9.796, 6.339], [3.198, 8.731, 6.848], [0.568, 2.601, 8.916], [4.252, 1.601, 12.852], [9.346, 1.275, 5.551], [4.034, 0.254, 11.981], [1.461, 1.271, 8.923], [9.196, 4.045, 5.682], [6.172, 3.252, 12.165], [6.893, 5.822, 9.854], [9.096, 4.907, 11.884], [6.15, 9.936, 8.494], [1.002, 10.329, 8.342], [0.775, 5.824, 14.953], [3.392, 6.002, 7.724], [3.493, 7.612, 8.001], [8.072, 4.688, 16.602], [0.441, 7.893, 6.048], [5.853, 1.203, 6.533], [0.282, 7.858, 7.689], [1.754, 5.787, 7.791], [6.083, 5.442, 6.99], [8.182, 6.781, 10.202], [5.198, 0.226, 10.826], [0.398, 6.431, 8.5], [9.341, 2.633, 6.471], [7.361, 4.309, 10.003], [3.883, 3.146, 10.781], [2.081, 8.043, 5.776], [0.166, 2.857, 7.374], [4.703, 9.292, 6.366], [3.007, 4.276, 10.052], [6.062, 10.117, 6.878], [10.09, 9.16, 5.467], [3.944, 4.16, 13.222], [6.029, 2.026, 8.994], [3.194, 5.514, 12.823], [9.2, 10.286, 6.242], [0.935, 9.437, 9.715], [1.527, 3.743, 9.584], [1.187, 10.032, 11.211], [9.614, 5.577, 7.904], [8.52, 2.222, 12.283], [4.619, 3.04, 12.247], [9.768, 2.373, 9.913], [6.267, 6.156, 8.433], [4.377, 6.727, 13.14], [4.55, 5.86, 6.523], [2.573, 0.356, 11.261], [10.116, 6.56, 5.536], [7.469, 5.895, 6.217], [5.995, 3.833, 6.994], [8.076, 2.392, 7.451], [6.284, 0.56, 9.694], [4.11, 9.548, 12.995], [9.087, 5.544, 6.327], [9.108, 1.317, 10.968], [3.85, 4.76, 8.694], [10.28, 0.373, 11.557], [1.237, 8.956, 12.387], [5.722, 6.19, 10.945], [9.468, 6.274, 11.05], [6.465, 2.39, 7.476], [0.529, 7.406, 15.198], [0.279, 6.382, 10.093], [8.192, 1.672, 13.972], [6.49, 4.453, 18.877], [7.993, 0.702, 18.364], [4.668, 0.529, 20.524], [8.16, 1.791, 22.103], [9.516, 2.228, 14.746], [1.314, 5.733, 18.333], [10.386, 8.641, 13.788], [6.406, 2.942, 22.532], [1.918, 5.714, 13.795], [6.506, 8.583, 17.1], [9.906, 4.376, 21.0], [8.44, 2.372, 17.406], [4.667, 5.779, 20.518], [9.913, 0.5, 22.477], [1.156, 0.534, 20.519], [4.662, 7.038, 22.1], [3.127, 8.117, 15.321], [6.088, 6.821, 17.936], [9.915, 8.192, 22.53], [8.163, 8.507, 20.717], [4.664, 8.506, 20.711], [6.479, 9.788, 18.9], [9.83, 5.182, 14.533], [4.66, 1.791, 22.103], [6.102, 1.635, 17.793], [4.639, 5.34, 18.274], [6.442, 8.23, 12.537], [6.602, 3.202, 16.578], [1.34, 10.035, 16.952], [1.157, 1.791, 22.102], [2.884, 9.766, 18.966], [1.157, 3.258, 20.71], [1.159, 7.042, 22.097], [3.144, 1.745, 18.156], [0.522, 2.406, 17.464], [9.826, 3.416, 16.309], [6.416, 0.5, 22.474], [4.66, 3.253, 20.708], [2.909, 5.749, 22.462], [9.912, 9.628, 21.003], [8.155, 5.784, 20.52], [2.908, 4.372, 20.998], [8.157, 3.257, 20.712], [1.151, 5.782, 20.517], [4.969, 4.289, 16.66], [1.009, 5.001, 16.357], [5.944, 8.571, 15.09], [9.968, 8.992, 16.945], [8.487, 7.575, 17.504], [2.91, 8.189, 22.528], [0.823, 7.622, 17.833], [4.576, 0.49, 18.458], [9.905, 4.948, 18.726], [6.41, 5.749, 22.476], [8.489, 7.838, 14.362], [6.41, 8.19, 22.533], [2.728, 8.537, 17.159], [6.415, 9.624, 21.006], [8.168, 0.533, 20.521], [1.379, 0.911, 18.374], [8.029, 5.786, 18.306], [6.408, 4.376, 21.002], [6.997, 5.736, 13.226], [9.907, 2.943, 22.53], [2.91, 0.5, 22.47], [8.161, 7.039, 22.104], [2.909, 2.94, 22.528], [2.85, 4.497, 18.923], [9.847, 10.206, 18.694], [1.162, 8.508, 20.706], [9.906, 5.75, 22.472], [2.913, 9.624, 21.003], [6.983, 2.427, 14.775], [8.669, 6.169, 13.587], [4.628, 9.464, 17.147], [7.869, 0.11, 13.707], [3.201, 6.737, 17.913], [4.362, 8.37, 14.186], [8.005, 9.974, 16.801], [7.697, 3.805, 11.638], [9.678, 7.171, 12.379], [7.221, 8.991, 13.909]]}, "structure_after_r2SCAN": {"cell_angstrom": [10.5, 10.5, 28.0], "elements": "O O Si O O O O Si Si O O Si O O O Si O O Si Si Si O O Si O O O Si O O Si Si O O O O O Si Si O O O Si Si O O Si O O Si O O O O O O O O O Si O Si Si O O O O Si Si O O Si O Hf O Hf O Hf Hf O O Hf Hf O O O O Hf O O O O O O O Hf O Hf O Hf O Hf O O Hf O O Hf O O O Hf O Hf O O O O O Hf O O O Hf O O O O Hf Hf O Hf Hf Hf O O O Hf O O O O O Hf O Al O O O Al O Al O Al", "tags": "0111010001010011100100100000110011000100101011101110101000011010111101111122111211212222112221121111121221112222222211111211121212211212222112221111111111", "positions_angstrom": [[2.293, 9.936, 7.442], [7.821, 0.563, 10.309], [5.981, 6.74, 12.39], [2.826, 5.478, 11.177], [10.026, 10.475, 7.648], [10.121, 9.984, 15.044], [7.614, 9.796, 6.339], [3.198, 8.731, 6.848], [0.568, 2.601, 8.916], [4.249, 1.638, 12.837], [9.346, 1.275, 5.551], [4.029, 0.302, 11.95], [1.461, 1.271, 8.923], [9.196, 4.045, 5.682], [6.182, 3.282, 12.126], [6.91, 5.812, 9.834], [9.08, 4.938, 11.864], [6.15, 9.936, 8.494], [1.002, 10.329, 8.342], [0.791, 5.902, 14.844], [3.392, 6.002, 7.724], [3.493, 7.612, 8.001], [8.099, 4.765, 16.433], [0.441, 7.893, 6.048], [5.853, 1.203, 6.533], [0.282, 7.858, 7.689], [1.754, 5.787, 7.791], [6.083, 5.442, 6.99], [8.184, 6.792, 10.16], [5.199, 0.26, 10.812], [0.398, 6.431, 8.5], [9.341, 2.633, 6.471], [7.396, 4.303, 9.959], [3.875, 3.15, 10.771], [2.081, 8.043, 5.776], [0.166, 2.857, 7.374], [4.703, 9.292, 6.366], [3.004, 4.277, 10.037], [6.062, 10.117, 6.878], [10.09, 9.16, 5.467], [3.96, 4.212, 13.183], [6.029, 2.026, 8.994], [3.22, 5.562, 12.758], [9.2, 10.286, 6.242], [0.945, 9.43, 9.7], [1.524, 3.743, 9.583], [1.211, 10.041, 11.182], [9.614, 5.577, 7.904], [8.53, 2.24, 12.23], [4.628, 3.073, 12.227], [9.774, 2.36, 9.903], [6.267, 6.156, 8.433], [4.398, 6.77, 13.064], [4.55, 5.86, 6.523], [2.563, 0.411, 11.242], [10.116, 6.56, 5.536], [7.469, 5.895, 6.217], [5.995, 3.833, 6.994], [8.076, 2.392, 7.451], [6.289, 0.564, 9.684], [4.114, 9.571, 12.923], [9.087, 5.544, 6.327], [9.11, 1.304, 10.946], [3.85, 4.76, 8.694], [10.275, 0.345, 11.543], [1.289, 8.94, 12.328], [5.734, 6.153, 10.92], [9.461, 6.291, 11.02], [6.465, 2.39, 7.476], [0.499, 7.479, 15.08], [0.286, 6.388, 10.089], [8.211, 1.692, 13.904], [6.526, 4.494, 18.688], [8.035, 0.761, 18.196], [4.705, 0.6, 20.346], [8.197, 1.862, 21.925], [9.542, 2.267, 14.645], [1.351, 5.796, 18.18], [10.359, 8.722, 13.666], [6.443, 3.013, 22.354], [1.933, 5.786, 13.698], [6.549, 8.635, 16.957], [9.943, 4.448, 20.823], [8.48, 2.463, 17.293], [4.704, 5.85, 20.341], [9.95, 0.572, 22.299], [1.194, 0.606, 20.342], [4.699, 7.11, 21.922], [3.117, 8.106, 15.207], [6.131, 6.883, 17.804], [9.953, 8.263, 22.352], [8.2, 8.578, 20.539], [4.702, 8.577, 20.534], [6.519, 9.839, 18.73], [9.858, 5.235, 14.436], [4.698, 1.862, 21.925], [6.152, 1.706, 17.684], [4.667, 5.408, 18.098], [6.486, 8.251, 12.409], [6.626, 3.285, 16.485], [1.371, 10.082, 16.786], [1.195, 1.863, 21.924], [2.924, 9.829, 18.802], [1.194, 3.33, 20.533], [1.196, 7.113, 21.919], [3.181, 1.786, 17.958], [0.56, 2.465, 17.309], [9.855, 3.486, 16.181], [6.454, 0.572, 22.297], [4.697, 3.324, 20.53], [2.946, 5.82, 22.284], [9.95, 9.7, 20.826], [8.193, 5.856, 20.342], [2.946, 4.443, 20.82], [8.194, 3.329, 20.535], [1.188, 5.853, 20.339], [5.011, 4.392, 16.472], [1.056, 5.072, 16.228], [5.94, 8.603, 14.96], [9.997, 9.037, 16.788], [8.515, 7.639, 17.356], [2.947, 8.26, 22.35], [0.855, 7.683, 17.702], [4.612, 0.551, 18.278], [9.935, 4.991, 18.56], [6.448, 5.82, 22.298], [8.475, 7.901, 14.315], [6.447, 8.262, 22.356], [2.757, 8.598, 17.03], [6.453, 9.696, 20.828], [8.205, 0.605, 20.344], [1.418, 0.967, 18.191], [8.062, 5.848, 18.137], [6.446, 4.447, 20.825], [6.991, 5.783, 13.22], [9.945, 3.014, 22.352], [2.947, 0.571, 22.293], [8.199, 7.11, 21.926], [2.946, 3.012, 22.35], [2.892, 4.556, 18.756], [9.883, 10.258, 18.534], [1.199, 8.58, 20.528], [9.944, 5.822, 22.294], [2.95, 9.696, 20.825], [7.006, 2.44, 14.706], [8.658, 6.23, 13.556], [4.662, 9.513, 16.991], [7.875, 0.138, 13.592], [3.226, 6.788, 17.749], [4.353, 8.393, 14.098], [8.03, 10.04, 16.638], [7.714, 3.805, 11.593], [9.646, 7.222, 12.323], [7.215, 9.03, 13.793]]}, "run_times": ["melt and quench of 2 cells with the learned potential PET-MAD, 64 runs (154 atoms): 1,910 to 7,190 s each on 4 vCPUs (AMD EPYC, Intel Xeon).", "r²SCAN relaxation, 128 runs (154 atoms): 103 to 840 s each on 16 vCPUs (AMD EPYC, Intel Xeon).", "HSE06 single point, 4 runs (154 atoms): 361 to 595 s each on 16 vCPUs (AMD EPYC)."]}